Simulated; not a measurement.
{"formula": "Li2MoO4", "space_group": "R-3", "property": "the electronic and static permittivities, Born charges and optical vibrations at Γ", "method": {"name": "the dielectric response, starting from the crystal as relaxed in r²SCANh", "program": "our DFT code", "run_in": "r²SCANh", "as_run": ["Our DFT code calculated the response to a field and the vibrations at Γ by perturbation theory in r²SCANh, for the relaxed crystal. The force constants come from a coarser k-mesh than usual, and are corrected by the change that r²SCAN shows between the two."], "by_quantity": ["birefringence: r²SCANh, of the electrons alone, at long wavelengths; in size", "refractive index: r²SCANh, of the electrons alone, at long wavelengths"], "in_general": "Perturbation theory gives the electronic permittivity and, except in most magnets, the Born charges. Where it can't take the ground state's functional, another stands in. Harmonic vibrations give the ions' part. Against measurements, r²SCAN's electronic permittivity was typically 5% off (HSE06's 2%), at worst 31% high or 66% low, and the top frequency 3%. Across 120 crystals, r²SCAN's static permittivity was typically 4% off below 20, and 21% above. Our DFT code gives the electrons' response and force constants. A repeat uses VASP. Our own scripts take slopes where runs give only forces or Berry phases, impose symmetry and sum rules, find the modes, and apply Gonze and Lee's formulas."}, "notes": ["Our DFT code calculated the response to a field and the vibrations at Γ by perturbation theory in r²SCANh, for the relaxed crystal. The force constants come from a coarser k-mesh than usual, and are corrected by the change that r²SCAN shows between the two."], "structure": {"cell": {"a": 14.283, "c": 9.517}, "sites": [["Li", "18f", 0.0189, 0.2114, 0.4138], ["Li", "18f", 0.0228, 0.2137, 0.085], ["Mo", "18f", 0.0191, 0.2148, 0.7494], ["O", "18f", 0.0014, 0.328, 0.7482], ["O", "18f", 0.0871, 0.2135, 0.5957], ["O", "18f", 0.0891, 0.215, 0.9024], ["O", "18f", 0.0987, 0.2089, 0.2498]], "relaxed_in": "r²SCANh", "starting_structure": "a measured one from the Crystallography Open Database"}, "values": {"electronic_permittivity": 2.72, "static_permittivity": 5.2, "refractive_index": 1.649, "birefringence": 0.005, "lowest_optical_vibration_at_Γ_in_cm⁻¹": 57, "highest_vibration_at_Γ_without_the_longitudinal_shift_in_cm⁻¹": 948, "highest_vibration_at_Γ_with_the_longitudinal_shift_in_cm⁻¹": 956}, "notes_on_the_results": {"notes": ["Electronic permittivity ε∞, with the ions held: 2.71 in the plane of a and b and 2.73 along c, with a mean of 2.72. Well below the gap and above the vibrations, the mean gives a refractive index of 1.649, and the birefringence is 0.005, with the higher index for a field along c.", "Born charges in e, as means over directions, with their range over an element's sites: Li +1.16 to +1.17, Mo +3.80, O −1.55 to −1.50.", "Static permittivity, with the ions free and the cell held: 5.14 in the plane of a and b and 5.39 along c, with a mean of 5.22. Of the 2.50 that the ions add to the mean, 0.50 comes from the vibration at 441 cm⁻¹ (kinetic energy 61% Li and 38% O) and 0.39 from that at 844 cm⁻¹ (80% O and 20% Mo). The lowest vibration that adds 0.1 or more is at 313 cm⁻¹ (67% O and 23% Li), and adds 0.14. The polar vibrations' mean frequency, weighted by what each adds and taken over inverse squares, is 409 cm⁻¹. That leaves out those under 151 cm⁻¹, which together add only 0.09.", "Optical vibrations at Γ, without the longitudinal shift, run from 57 to 948 cm⁻¹, and number 123. The lowest one's kinetic energy is 50% Mo and 46% O, and the highest one's 97% O. With the field that a long polar wave brings, the highest frequency in any direction is 956 cm⁻¹, and that vibration's kinetic energy is 82% O and 16% Mo."]}, "run_times": {"this_calculation": ["Our DFT code, r²SCANh DFPT Γ-point phonons with their ground state (42 atoms, 2×2×2 k-mesh): 80 min on 32 vCPUs (Intel Xeon).", "Our DFT code, r²SCAN DFPT Γ-point phonons with their ground state, 2 runs (42 atoms): 59 s (2×2×2 k-mesh) and 75 s (3×3×3 k-mesh) on 16 vCPUs (AMD EPYC).", "Our DFT code, r²SCANh single point (42 atoms, 4 k-points): 19 s on 16 vCPUs (AMD EPYC).", "Our DFT code, r²SCANh DFPT permittivity and Born charges with their ground state (42 atoms, 4 k-points): 7.7 min on 16 vCPUs (Intel Xeon).", "Together these used 45 vCPU-hours."]}}